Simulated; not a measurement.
{"formula": "MgO", "crystal": "MgO", "space_group": "Fm-3m", "property": "how much a point defect lowers the lattice thermal conductivity", "of": {"defect": "Cr on Mg's site", "site": "4a (0, 0, 0)", "charge": 0, "unpaired_electrons": 4, "guest's_distance_from_that_site_in_r²SCAN_Å": 0.0, "masses_amu": {"Cr": 52.0, "Mg": 24.3}, "1e20_per_cm3_as_percent_of_the_atoms": 0.092}, "series": ["Defects on Mg's site in MgO, at a charge of 0, as scatterers of heat", "Cr on Mg's site in MgO, at each charge, as a scatterer of heat", "Cr on Mg's site in different crystals, at a charge of 0, as a scatterer of heat"], "method": {"programs": "VASP 6.6.1 for the forces, phono3py 4.13 for three-phonon scattering and the Boltzmann equation, FourPhonon 1.3 for four-phonon scattering, and our own scripts for the sum over the three lowest branches, isotope scattering (by Tamura's formula), relaxations, force constants and T-matrix", "steps": ["The defect's spin and starting structure were taken from a separate search of ours in VASP, among several structures. By that search's energies in r²SCAN, set against HSE06's band edges, this is its stable charge for Fermi levels from 4.84 to 6.54 eV above the valence-band top, in a gap of 6.54 eV.", "It was relaxed in r²SCAN in supercells of 64 and 216 sites, and from r²SCAN's structure in HSE06 and in PBEsol in 64, each at that method's own lattice constants, with its spin held. Since one k-point can distort a defect in the small supercell, r²SCAN relaxed it there with 4 symmetric ones, and the force that one alone then leaves was taken out of the other two methods' relaxations. Its distances and stretching constants are given for the large supercell in r²SCAN, and for the small one in the other two. ", "In each of those, force constants were calculated for the guest and its first neighbours, and for any far-moved or spin-bearing atoms and their neighbours, by moves of ±0.02 Å, with symmetry used for equivalent atoms. In r²SCAN's small supercell that was done for the nearest 19 atoms, out to about the second neighbours, and every method takes the outer ones' part from there. HSE06 and PBEsol take the change from the small supercell to the large one from r²SCAN. Further out, to about 8 Å, the change in the force constants comes from the defect's strain and the pure crystal's third-order constants.", "Each phonon's rate of scattering is the T-matrix's, which holds to all orders for one defect in an endless crystal (after Mingo and others, 2010). It's averaged over the defect's orientations, multiplied by the concentration, and added to the phonon's other rates. A rate that is given for a frequency is a weighted mean over the phonons within about 12% of it, each scaled to it as the fourth power (or within about 20% and as the square, for the pure crystal's). So near a sharp resonance it can be far from the rate at that very frequency. Mass and bonds interfere, so their separate parts don't add up to the whole. A resonance here is a frequency at which one scattering channel's phase shift rises through an odd multiple of π/2, where that channel scatters as strongly as it can. It may be sharp or very broad, and is counted only if the shift goes on by at least 0.1π before it falls back. The shifts are found with the crystal's spectrum smoothed over about 0.2% of its highest frequency, so a resonance that needs a sharper feature of that spectrum, such as a flat band's edge, isn't counted. In 200 tests on coarser grids of frequencies and wavevectors, 96% gave the same result within 3%. In the others the lowest resonance moved by up to 60%, or was found on only one grid.", "The pure crystal was relaxed in each method, at 0 K and with no thermal expansion. HSE06's was relaxed in r²SCAN with the hybrid's change in the forces and stress added, as found in a supercell of 64 atoms.", "Its harmonic force constants come from moving each atom by ±0.02 Å, in r²SCAN in a supercell of 216 atoms. HSE06's and PBEsol's are those, plus the method's own difference from r²SCAN in 64 atoms. Each supercell has one k-point, away from Γ, and a cutoff of 420 eV. The dipoles' long-range part has VASP's Born charges in PBEsol, and the electronic permittivity in r²SCAN from our DFT code. It's multiplied by 1.01 in HSE06 and 0.92 in PBEsol, as fitted to their distant force constants.", "Its third- and fourth-order constants were fitted to the forces in small, randomly shaken supercells, in r²SCAN and in PBEsol. HSE06 has no fit of its own. It takes r²SCAN's, with the third order multiplied by 0.98, the ratio of the two methods' cubic forces in one shaken supercell.", "The conductivity is the lattice's alone, with three-phonon, four-phonon and natural isotope scattering, and is a mean over directions unless one is named. Relaxation times were summed over a mesh of 29,791 wavevectors, except in the three lowest branches, which our own script summed over 6,000 distinct ones that crowd towards Γ. There the three- and four-phonon rates are interpolated, with the three-phonon ones near Γ calculated on meshes two and four times as fine. For longer waves than were calculated, both are taken to fall as the square of the frequency. What the full solution of the Boltzmann equation adds to the relaxation times' result was taken from a mesh of 9,261 wavevectors, and the tunnelling between branches was added."], "known_error": "This method missed our pass mark against measurements at 300 K. For 11 impurities that give few free carriers, r²SCAN's added thermal resistivity is typically off by a factor of 1.6, either way, where the mark was 1.5. The worst three are off by 2.5 to 3, and the conductivity itself typically by 22%. Of 21 pairs of their samples that differ clearly, 15 are in the right order. A twelfth impurity gave no result. No oxide is in that check. The change in the force constants is cut off beyond the nearest atoms, in every method alike. Against r²SCAN's own forces for a frozen sound wave, on ten dopants, that put the bonds' part of the scattering off by about 10% in the middle of the acoustic band, and by a typical factor of 1.5 (2.7 at worst) at the lowest frequencies tested, either way. Against published calculations of 12 defects, r²SCAN's added resistivity is within 40% for nine. For three shallow dopants it's about two to four times smaller than theirs, which we haven't explained."}, "results": {"r²SCAN": {"mean_conductivity_at_300_K_W_per_m_K": {"pure": 50.4, "1e17 per cm³": 50.3, "1e18 per cm³": 49.9, "1e19 per cm³": 47.3, "1e20 per cm³": 36.2, "1e21 per cm³": 15.2}, "defects_per_cm3_that_lower_it_by": {"a tenth": 2e+19, "half": 3.4e+20}, "with_1e20_defects_per_cm3": {"fall_at_300_K_percent": 28, "added_thermal_resistivity_at_300_K_m_K_per_kW": 7.7, "conductivity_at_300_K_with_part_of_the_scattering_W_per_m_K": {"the change of mass alone": 44.2, "the change of the bonds alone": 40.9}, "other_conductivities_W_per_m_K": {"at 200 K": {"pure": 81.8, "with_defects": 47.6}, "at 400 K": {"pure": 36.0, "with_defects": 28.3}, "at 600 K": {"pure": 22.3, "with_defects": 18.9}, "with boundaries that limit free paths to 20 nm, at 300 K": {"pure": 19.7, "with_defects": 17.3}, "with boundaries that limit free paths to 100 nm, at 300 K": {"pure": 32.9, "with_defects": 26.4}, "with boundaries that limit free paths to 1000 nm, at 300 K": {"pure": 44.2, "with_defects": 32.5}}, "below_which_half_of_the_heat_is_carried_by_relaxation_times_at_300_K": {"frequency_THz": {"pure": 6.9}, "free_path_nm": {"pure": 33}}, "mean_scattering_rates_of_phonons_at_300_K_per_ns": {"2 THz": {"by_the_defects": 730, "by_their_mass_alone": 0.13, "by_their_bonds_alone": 730, "in_the_pure_crystal": 55}, "3 THz": {"by_the_defects": 180, "by_their_mass_alone": 0.88, "by_their_bonds_alone": 170, "in_the_pure_crystal": 140}, "4 THz": {"by_the_defects": 100, "by_their_mass_alone": 4.2, "by_their_bonds_alone": 100, "in_the_pure_crystal": 300}, "6 THz": {"by_the_defects": 120, "by_their_mass_alone": 87, "by_their_bonds_alone": 54, "in_the_pure_crystal": 330}, "8 THz": {"by_the_defects": 73, "by_their_mass_alone": 46, "by_their_bonds_alone": 32, "in_the_pure_crystal": 370}, "12 THz": {"by_the_defects": 75, "by_their_mass_alone": 16, "by_their_bonds_alone": 72, "in_the_pure_crystal": 540}}}, "lowest_resonance": {"frequency_THz": 2.0}, "the_guest's_neighbours": [{"to": "2 O", "distance_Å": 2.06, "stretching_constant_eV_per_Å2": 4.7}, {"to": "4 O", "distance_Å": 2.19, "stretching_constant_eV_per_Å2": 2.7}], "Mg's_neighbours_in_the_pure_crystal": [{"to": "6 O", "distance_Å": 2.1, "stretching_constant_eV_per_Å2": 1.4}], "principal_stiffnesses_against_moving_that_atom_alone_eV_per_Å2": {"Cr": [13.3, 13.3, 16.7], "Mg in the pure crystal": [12.3, 12.3, 12.3]}}, "HSE06": {"no_result": "Set in the endless crystal, the defect's force constants in HSE06 leave one distortion unstable, though the supercell showed no clear instability. So it lies too near an instability for harmonic scattering rates."}, "PBEsol": {"mean_conductivity_at_300_K_W_per_m_K": {"pure": 50.5, "1e17 per cm³": 50.5, "1e18 per cm³": 50.4, "1e19 per cm³": 49.0, "1e20 per cm³": 40.5, "1e21 per cm³": 20.9}, "defects_per_cm3_that_lower_it_by": {"a tenth": 3.9e+19, "half": 6.1e+20}, "with_1e20_defects_per_cm3": {"fall_at_300_K_percent": 20, "added_thermal_resistivity_at_300_K_m_K_per_kW": 4.9, "conductivity_at_300_K_with_part_of_the_scattering_W_per_m_K": {"the change of mass alone": 44.3, "the change of the bonds alone": 44.8}, "other_conductivities_W_per_m_K": {"at 200 K": {"pure": 81.1, "with_defects": 57.9}, "at 400 K": {"pure": 36.2, "with_defects": 30.8}, "at 600 K": {"pure": 22.3, "with_defects": 20.1}, "with boundaries that limit free paths to 20 nm, at 300 K": {"pure": 20.0, "with_defects": 17.7}, "with boundaries that limit free paths to 100 nm, at 300 K": {"pure": 33.5, "with_defects": 27.3}, "with boundaries that limit free paths to 1000 nm, at 300 K": {"pure": 44.8, "with_defects": 35.4}}, "below_which_half_of_the_heat_is_carried_by_relaxation_times_at_300_K": {"frequency_THz": {"pure": 6.9}, "free_path_nm": {"pure": 30}}, "mean_scattering_rates_of_phonons_at_300_K_per_ns": {"2 THz": {"by_the_defects": 0.98, "by_their_mass_alone": 0.15, "by_their_bonds_alone": 0.81, "in_the_pure_crystal": 55}, "3 THz": {"by_the_defects": 5.3, "by_their_mass_alone": 0.99, "by_their_bonds_alone": 3.9, "in_the_pure_crystal": 150}, "4 THz": {"by_the_defects": 19, "by_their_mass_alone": 4.9, "by_their_bonds_alone": 11, "in_the_pure_crystal": 290}, "6 THz": {"by_the_defects": 150, "by_their_mass_alone": 95, "by_their_bonds_alone": 42, "in_the_pure_crystal": 310}, "8 THz": {"by_the_defects": 64, "by_their_mass_alone": 37, "by_their_bonds_alone": 47, "in_the_pure_crystal": 350}, "12 THz": {"by_the_defects": 77, "by_their_mass_alone": 16, "by_their_bonds_alone": 73, "in_the_pure_crystal": 550}}}, "lowest_resonance": {"frequency_THz": 6.1}, "the_guest's_neighbours": [{"to": "4 O", "distance_Å": 2.09, "stretching_constant_eV_per_Å2": 3.6}, {"to": "2 O", "distance_Å": 2.23, "stretching_constant_eV_per_Å2": 1.7}], "Mg's_neighbours_in_the_pure_crystal": [{"to": "6 O", "distance_Å": 2.1, "stretching_constant_eV_per_Å2": 1.3}], "principal_stiffnesses_against_moving_that_atom_alone_eV_per_Å2": {"Cr": [11.7, 13.4, 14.2], "Mg in the pure crystal": [11.8, 11.8, 11.8]}}}, "agreement": "At 300 K, 1e20 of these defects per cm³ lower the mean conductivity by 28% in r²SCAN and 20% in PBEsol. So the methods roughly agree on the added resistivity, whose largest value is 1.57 times the smallest. Beside that of the Mg that it replaces, the guest's mean stiffness is 17% higher in r²SCAN and 11% higher in PBEsol. In r²SCAN the change of the bonds alone scatters more than that of mass; in PBEsol the changes of mass and of the bonds scatter about equally. The lowest resonance is at 2.0 THz in r²SCAN and 6.1 THz in PBEsol.", "structure": {"host": {"cell_in_Å": {"r²SCAN": {"a": 4.193}, "HSE06": {"a": 4.197}, "PBEsol": {"a": 4.208}}, "sites_in_r²SCAN": [["Mg", "4a", 0.0, 0.0, 0.0], ["O", "4b", 0.5, 0.5, 0.5]], "starting_structure": "a measured one from the Crystallography Open Database"}, "the_guest's_place_in_r²SCAN_as_fractions_of_the_cell": [0.0, 0.0, 0.0], "nearby_atoms_in_r²SCAN_in_Å_from_the_guest_with_x_along_a_and_y_in_the_plane_of_a_and_b": [["Cr", 0.0, 0.0, 0.0], ["O", 0.0, 0.0, 2.06], ["O", 0.0, 0.0, -2.06], ["O", 0.0, 2.18, 0.0], ["O", 0.0, -2.18, 0.0], ["O", -2.19, 0.0, 0.0], ["O", 2.19, 0.0, 0.0], ["Mg", -2.12, 0.0, -2.09], ["Mg", 0.0, 2.12, -2.09], ["Mg", 2.12, 0.0, 2.09], ["Mg", 0.0, -2.11, 2.09], ["Mg", 2.1, -2.1, 0.0], ["Mg", 0.0, -2.11, -2.09], ["Mg", 2.12, 0.0, -2.09], ["Mg", -2.12, 0.0, 2.09], ["Mg", 0.0, 2.12, 2.09], ["Mg", 2.1, 2.1, 0.0], ["Mg", -2.1, -2.1, 0.0], ["Mg", -2.1, 2.1, 0.0]]}, "notes": {"on all the methods": ["These values are for this defect alone, spread at random, with no clusters or precipitates. The higher concentrations may be far more than the crystal can dissolve.", "Scattering by the defect's spin, or by its hopping between equivalent distortions, is left out.", "Spin–orbit coupling is left out.", "In r²SCAN, the added resistivity at 1e20 per cm³ changes by 0.39% without the finest mesh of wavevectors, by relaxation times, and by under 0.1% if the second neighbours' own force constants come from the strain alone.", "The pure crystal's own force constants and scattering rates were calculated once beforehand, in 138 core-hours, which the runs below leave out."], "on PBEsol": ["Its highest filled level lies only 0.29 eV below the lowest empty one of that spin. The force constants are sensitive to that gap, and phonons may also scatter by exciting the electrons, which is left out."]}, "run_times": ["r²SCAN relaxation in VASP, 4 runs (64 to 216 atoms): 149 to 1,705 s each on 32 vCPUs (AMD EPYC, Intel Xeon).", "r²SCAN relaxation in VASP (64 atoms): 94 s on 16 vCPUs (Intel Xeon).", "r²SCAN force constants in VASP (64 atoms): 1,893 s on 16 vCPUs (AMD EPYC).", "the change in the force constants, and the supercell's stability, 4 runs: 1 to 2 s each on 4 vCPUs (AMD EPYC, Intel Xeon).", "r²SCAN force constants in VASP, 3 runs (216 atoms): 2,182 to 4,012 s each on 32 vCPUs (AMD EPYC, Intel Xeon).", "the T-matrix, and the Boltzmann equation in phono3py, 2 runs: 335 to 401 s each on 16 vCPUs (AMD EPYC, Intel Xeon).", "the scattering's phase shifts, for any resonances, 2 runs: 75 to 82 s each on 16 vCPUs (AMD EPYC, Intel Xeon).", "HSE06 relaxation in VASP (64 atoms): 340 s on 16 vCPUs (AMD EPYC).", "HSE06 single point, with the orbitals' phases, in VASP (64 atoms): 230 s on 16 vCPUs (Intel Xeon).", "HSE06 force constants in VASP (64 atoms): 3,127 s on 16 vCPUs (Intel Xeon).", "the T-matrix, and the Boltzmann equation in phono3py, with no result: 25 s on 16 vCPUs (Intel Xeon).", "PBEsol relaxation in VASP (64 atoms): 584 s on 16 vCPUs (Intel Xeon).", "PBEsol force constants in VASP (64 atoms): 405 s on 16 vCPUs (Intel Xeon)."]}